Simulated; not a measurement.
{"formula": "CsAg2SnCl8", "space_group": "P-1", "property": "Mössbauer parameters", "of": {"nucleus": "119Sn"}, "method": {"name": "r²SCAN+rVV10", "program": "dft", "known_error": "In our tests its isomer shifts missed 27 measured ones by 0.12 mm/s on average, and its splittings were typically a quarter off, and too large for tin(II)."}, "notes": ["The parameters are for atoms at rest. Velocities are for the γ ray of 23.87 keV. The splitting has the sign of eQVzz, for the excited level's tabulated quadrupole moment Q of −132 mb (Stone, IAEA, INDC(NDS)-0833, 2021).", "The hyperfine field rests on the calculated magnetic order, leaves out its orbital and dipolar parts, and isn't given as a value. At Sb in Pd₂MnSb it was 15% too large (Phys. Rev. C 13, OSTI 7362589).", "The isomer shift is against CaSnO₃ or SnO₂, from the density at the nucleus by a straight line that is fitted to the measured shifts of 27 sites. How well it ranks similar crystals hasn't been tested.", "Spin–orbit coupling is left out, which can move the gradients at and beside Sn. In our tests it moved some heavy elements' by next to nothing, and Bi's in Bi₂Se₃ by over half.", "The gradients are those of the magnetic state, whose order, uneven filling of the orbitals or slight distortion can give a site a gradient or an asymmetry that the structure's symmetry forbids.", "Where the asymmetry is near 1, the signs and Vzz's axis say little.", "The remaining notes are on the crystal's structure and ground state.", "r²SCAN+rVV10 can choose the wrong magnetic order, or give one to a crystal that really has none."], "caution": "The crystal's structure or ground state is in some doubt; see the notes after the results.", "values": {"sites": {"Sn": {"isomer_shift_mm_per_s": 0.7, "quadrupole_splitting_mm_per_s": -0.26, "Vzz_1e21_V_per_m2": 2.77, "asymmetry": 0.92, "Vzz_axis": "towards a neighbouring Cl", "contact_hyperfine_field_T": null}}}, "structure": {"cell": {"a": 6.46, "b": 6.614, "c": 7.974, "alpha": 82.83, "beta": 84.72, "gamma": 86.81}, "sites": [["Cs", "1a", 0, 0, 0], ["Ag", "2i", 0.4632, 0.5151, 0.2098], ["Sn", "1g", 0, 0.5, 0.5], ["Cl", "2i", 0.0797, 0.547, 0.7866], ["Cl", "2i", 0.1947, 0.796, 0.3815], ["Cl", "2i", 0.3238, 0.2871, 0.4717], ["Cl", "2i", 0.4836, 0.2206, 0.0314]], "relaxed_in": "r²SCAN+rVV10", "starting_structure": "a calculated one from the Alexandria database"}, "ground_state": {"method": "r²SCAN+rVV10", "program": "dft", "energy_above_hull_meV_per_atom": 51, "magnetic_order": "antiferromagnetic"}, "notes_on_the_results": {"notes": ["At Sn the calculation gives a contact hyperfine field of size 0.6 T.", "By Löwdin's projections, Sn's valence shell holds 1.06 s and 1.79 p electrons, of which the p orbital along the axis of Vzz holds 0.59 electrons, and the two across it 0.60 each on average. These counts move charge from anions to cations, so they compare only between sites with like neighbours, and to about 0.03 electron. In our tests an imbalance of under 0.2 electron followed the gradient poorly. In a few test crystals an s electron was worth about +3.6 mm/s of shift, and a p electron −0.4.", "The remaining notes are on the crystal's structure and ground state.", "The crystal's relaxation moved far from the starting structure.", "In r²SCAN+rVV10, a gap as narrow as this crystal's is often half the real one, or less."]}, "run_times": {"this_property": ["r²SCAN+rVV10 single point with electric field gradients (24 atoms, 144 k-points, spin-polarised): 3.1 min on 16 vCPUs (Intel Xeon).", "r²SCAN+rVV10 single point (24 atoms, 144 k-points, spin-polarised): 5.8 min on 16 vCPUs (Intel Xeon).", "Together these used 2.4 vCPU-hours."]}}